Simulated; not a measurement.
{"formula": "CrSnSe3", "space_group": "R-3", "property": "electric field gradients and quadrupole couplings", "method": {"name": "r²SCAN", "program": "dft", "known_error": "In our tests on 74 crystals, none a known magnet or with a U, 83 quadrupole couplings lay typically 10% from the measured ones, but small ones can be far off, and in four salts with nearly degenerate d orbitals Fe's Mössbauer splittings were mostly 1.6 to 3 times too large."}, "notes": ["The gradients are for atoms at rest. Vzz is the tensor's principal value of largest size. A coupling is the size of eQVzz/h, for the isotope's tabulated quadrupole moment Q (Stone, IAEA, INDC(NDS)-0833, 2021).", "Spin–orbit coupling is left out, which can move the gradients at and beside Sn. In our tests it moved some heavy elements' by next to nothing, and Bi's in Bi₂Se₃ by over half.", "The gradients are those of the magnetic state, whose order, uneven filling of the orbitals or slight distortion can give a site a gradient or an asymmetry that the structure's symmetry forbids. Where it makes a site's atoms differ, the largest is given. An NQR line leaves out the hyperfine field of that order, which would split it.", "The remaining notes are on the crystal's structure and ground state.", "Without a U, r²SCAN can turn an insulating sulfide or selenide with moments into a metal, as r²SCAN did GaV₄S₈ in our tests, though most such metals had no gap in HSE06 either.", "r²SCAN can give a metal moments that are too large, or that the real one lacks, and can choose the wrong order."], "caution": "Some of these results are doubtful; see the notes after them.", "structure": {"cell": {"a": 6.661, "c": 18.547}, "sites": [["Cr", "6c", 0, 0, 0.1591], ["Sn", "6c", 0, 0, 0.3623], ["Se", "18f", 0.0177, 0.386, 0.4232]], "relaxed_in": "r²SCAN", "starting_structure": "a calculated one from the Alexandria database"}, "values": {"sites": {"Cr": {"Vzz_1e21_V_per_m2": -0.21, "asymmetry": 0.0, "Vzz_axis": "along c", "isotope": "53Cr", "quadrupole_coupling_size_MHz": 0.75, "highest_NQR_line_MHz": 0.375}, "Sn": {"Vzz_1e21_V_per_m2": 3.37, "asymmetry": 0.0}, "Se": {"Vzz_1e21_V_per_m2": 10.6, "asymmetry": 0.82}}}, "ground_state": {"method": "r²SCAN", "program": "dft", "energy_above_hull_meV_per_atom": 87, "magnetic_order": "ferromagnetic"}, "notes_on_the_results": {"notes": ["By Löwdin's projections, Cr's d orbitals hold 4.78 electrons, and dxy + dx²−y² − (dxz + dyz)/2 − dz² is −0.02, with z along the axis of Vzz. These counts move charge from anions to cations, so they compare only between sites with like neighbours, and to about 0.03 electron. A positive imbalance makes Vzz more positive, but uneven p orbitals, which aren't counted, often outweigh it.", "At Sn and Se, a coarser mesh of k-points may change the gradient by up to a quarter, or by 0.04 × 10²¹ V/m² where it is small.", "Where the asymmetry is near 1, Vzz's sign and axis say little."]}, "run_times": {"this_property": ["r²SCAN single point with electric field gradients, 2 runs (10 atoms, spin-polarised): 94 s (800 k-points) and 5.5 min (2,000 k-points) on 16 vCPUs (Intel Xeon).", "r²SCAN single point (10 atoms, 8×8×8 k-mesh, spin-polarised): 1.9 min on 16 vCPUs (Intel Xeon).", "Together these used 2.4 vCPU-hours."]}}